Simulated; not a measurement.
{"formula": "La4MnSi3O13", "space_group": "P6_3", "property": "relaxed structure and formation energy", "method": {"name": "r²SCAN+U (U = 1.7 eV on Mn)", "program": "dft", "known_error": "On oxides and halides with a U in our tests, it missed measured formation enthalpies by 0.03 eV per atom and volumes by 1% on average. Its competing phases and elements may have used any of our builds. Put on one zero, their energies agreed within 0.13 meV per atom in nine of ten, but about one magnetic run in fifty ended in another state."}, "notes": ["A learned potential took the relaxation's first steps, and DFT finished it. No distortion of lower symmetry was looked for, except any that an order of spins or orbitals brings, so the crystal may be unstable against one.", "The hull is built from a list of measured and predicted phases of these elements, in the same method. Most of those were relaxed by a learned potential and then loosely by DFT, which in a few left the potential's cell as it was.", "The energies of the metals with a U, and of O₂, F₂ and Cl₂, each have a shift that is fitted to measured formation enthalpies.", "A label such as La1 counts that element's sites, in the structure's order.", "The formation energy is relative to double hcp La, Mn's fitted energy, diamond Si and O₂'s fitted energy.", "Our list of phases has no other structure of this formula, so none was compared.", "In our tests on oxides of divalent Mn or Ni, the gap in r²SCAN with a U was mostly too narrow, by up to 1.8 eV.", "r²SCAN+U can choose the wrong magnetic order, or give one to a crystal that really has none."], "caution": "Some of these results are doubtful; see the notes after them.", "values": {"formation_energy_eV_per_atom": -3.493, "energy_above_hull_meV_per_atom": 0, "band_gap_eV": 4.43, "gap_is_direct": false, "least_direct_gap_eV": 4.49, "density_g_per_cm3": 5.34, "volume_Å3_per_atom": 13.36, "magnetic_order": "ferromagnetic", "kind_of_order_is_decided_in_this_method": false, "net_moment_μB_per_formula_unit": 5.0, "dimensions_of_bonding": 3, "is_polar": true, "nearest_neighbours_Å": {"Si–O": 1.62, "Mn–O": 2.24, "La–O": 2.32}, "neighbours": {"La1": "9 O (3 at 2.55, 3 at 2.56 and 3 at 2.63 Å)", "La2": "8 O at 2.32 to 2.93 Å [2 more O at 3.56 to 3.63 Å]", "Mn": "6 O (3 at 2.24 and 3 at 2.29 Å) [distorted MnO₆ trigonal prism]", "Si": "4 O (1 at 1.62, 1 at 1.63 and 2 at 1.64 Å) [SiO₄ tetrahedron, angles 104 to 114°]", "O1": "3 La at 2.32 Å", "O2": "1 Si at 1.64 Å and 3 La (1 at 2.44, 1 at 2.50 and 1 at 2.93 Å)", "O3": "1 Si at 1.64 Å and 3 La (1 at 2.44, 1 at 2.55 and 1 at 2.72 Å)", "O4 and O5": "1 Si at 1.62 to 1.63 Å, 1 Mn at 2.24 to 2.29 Å and 2 La at 2.56 to 2.80 Å"}, "shortest_distances_of_other_pairs_Å": {"La–Si": 3.23, "Mn–Si": 3.29, "La–Mn": 3.5, "La–La": 3.94}, "lowest_mixture_of_other_formulas": [{"formula": "La2Si2O7", "space_group": "P-1", "share_of_atoms": 0.524, "formation_energy_eV_per_atom": -3.584, "structure_is_from": "the Materials Project"}, {"formula": "La2SiO5", "space_group": "P2_1/c", "share_of_atoms": 0.381, "formation_energy_eV_per_atom": -3.696, "structure_is_from": "the Materials Project"}, {"formula": "MnO", "space_group": "Fm-3m", "share_of_atoms": 0.095, "formation_energy_eV_per_atom": -1.97, "structure_is_from": "the Materials Project"}], "energy_above_that_mixture_meV_per_atom": -20}, "structure": {"cell": {"a": 9.596, "c": 7.036}, "sites": [["La", "2b", "1/3", "2/3", 0], ["La", "6c", 0.0159, 0.2444, 0.2539], ["Mn", "2b", "1/3", "2/3", 0.4968], ["Si", "6c", 0.0291, 0.4046, 0.7565], ["O", "2a", 0, 0, 0.3213], ["O", "6c", 0.0541, 0.2971, 0.594], ["O", "6c", 0.1099, 0.3769, 0.9472], ["O", "6c", 0.1318, 0.597, 0.7152], ["O", "6c", 0.163, 0.6661, 0.2797]], "relaxed_in": "r²SCAN+U (U = 1.7 eV on Mn)", "before_relaxation": {"source": "a guess, made by putting other elements into another crystal's structure, and relaxing or resizing it with learned potentials", "space_group": "P6_3", "cell": {"a": 9.62, "c": 7.039}, "sites": [["La", "2b", "1/3", "2/3", 0], ["La", "6c", 0.0136, 0.2436, 0.2502], ["Mn", "2b", "1/3", "2/3", 0.4931], ["Si", "6c", 0.0295, 0.4061, 0.7546], ["O", "2a", 0, 0, 0.3163], ["O", "6c", 0.0522, 0.2977, 0.5916], ["O", "6c", 0.1094, 0.3774, 0.946], ["O", "6c", 0.135, 0.5983, 0.713], ["O", "6c", 0.1607, 0.6602, 0.2801]]}}, "notes_on_the_results": {"notes": ["The lowest orders that were compared lie within 1 meV per magnetic atom of each other, so in this method the crystal would order only below about 10 K, if at all, unless other pairs of spins couple more strongly.", "Through its 9 O, La1 shares faces with 2 Mn, edges with 6 La and 3 Si, and corners with 3 Si. Through its 8 O, La2 shares edges with 6 La and 2 Si, and corners with 2 La, 2 Mn and 3 Si. Through its 6 O, Mn shares faces with 2 La, and corners with 6 La and 6 Si. Through its 4 O, Si shares edges with 3 La, and corners with 4 La and 2 Mn.", "The relaxed crystal is itself among the listed phases, one built by analogy with a form of CaLa₄Si₃O₁₃.", "The magnetic order is undecided, since the lowest states are too close to rank with confidence.", "The gap depends on the order: in r²SCAN+U and on the same k-points, another state, with opposed spins and no net moment, has a gap that is 0.08 eV wider.", "Occupations of the d shells' natural orbitals, out of 1 for each spin, with U = 1.7 eV on Mn: Mn, majority 1.00 × 2, 0.99 × 3 and minority 0.07 × 2, 0.03 × 2, 0.02.", "The band gap is indirect, from M to Γ. Both edges of the gap belong to the majority spin. The least direct gap within one spin lies at Γ."]}, "run_times": {"relaxation_and_ground_state": ["The learned potential PET-OMat, first guess at the structure, which DFT may not use (42 atoms): 16 s on 4 vCPUs (AMD EPYC).", "r²SCAN+U single point, 9 runs (spin-polarised): from 14 s (42 atoms, 36 k-points, light settings) to 60 s (84 atoms, 32 k-points, light settings) on 16 vCPUs (AMD EPYC), summing to 4.6 min.", "r²SCAN+U relaxation (42 atoms, 36 k-points, spin-polarised, 6 steps): 49 s on 16 vCPUs (AMD EPYC).", "r²SCAN+U single point with band energies, 2 runs (42 atoms, 96 k-points, spin-polarised): 59 s (bands at 24 k-points) and 1.8 min (bands at 48 k-points) on 16 vCPUs (AMD EPYC).", "Together these used 2.2 vCPU-hours."]}}